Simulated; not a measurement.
{"formula": "MgPt2RhO6", "space_group": "Cmmm", "property": "magnetic ground state among collinear orders", "method": {"name": "r²SCAN", "program": "dft", "known_error": "On oxides and halides that come out as metals without a U in our tests, it told rightly whether a magnet has a net moment or is an antiferromagnet in 25 of 44, and gave moments to 32 of 38 that have no magnetic order. Its competing phases and elements may have used any of our builds. Put on one zero, their energies agreed within 0.13 meV per atom in nine of ten, but about one magnetic run in fifty ended in another state."}, "notes": ["The moments are spins alone, and a site's is that within a sphere whose radius is about 0.4 of its atom's shortest bond.", "The values with spin–orbit coupling rest on a further run, with no atom moved and the spins started along c. All the others leave it out.", "Without a U, r²SCAN can turn an insulating oxide or halide with moments into a metal.", "r²SCAN can give a metal moments that are too large, or that the real one lacks, and can choose the wrong order."], "caution": "Some of these results are doubtful; see the notes after them.", "values": {"magnetic_order": "ferromagnetic", "kind_of_order_is_decided_in_this_method": false, "net_moment_μB_per_formula_unit": 0.38, "magnetisation_T": 0.039, "site_moments_μB": {"Rh": 0.23}, "spin_polarisation_at_fermi_level_percent": -88, "with_spin_orbit": {"sizes_of_spin_moments_μB": {"Rh": 0.34}, "net_spin_moment_μB_per_formula_unit": 0.55}, "without_it_on_the_same_k_points": {"sizes_of_spin_moments_μB": {"Rh": 0.35}, "net_spin_moment_μB_per_formula_unit": 0.56}, "list_of_orders": [{"order": "parallel spins", "energy_meV_per_magnetic_atom": 0}, {"order": "spins opposed in all of the Rh–Rh pairs at 3.14 Å and all at 6.12 Å", "energy_meV_per_magnetic_atom": 0.7}, {"order": "spins opposed in none of the Rh–Rh pairs at 3.14 Å and all at 6.12 Å", "energy_meV_per_magnetic_atom": 3.3}, {"order": "spins opposed in none of the Rh–Rh pairs at 3.14 Å and half at 6.12 Å", "energy_meV_per_magnetic_atom": 4.6}]}, "structure": {"cell": {"a": 7.076, "b": 9.992, "c": 3.138}, "sites": [["Mg", "2a", 0, 0, 0], ["Pt", "4f", 0.25, 0.25, 0.5], ["Rh", "2b", 0.5, 0, 0], ["O", "4j", 0, 0.1477, 0.5], ["O", "8p", 0.2088, 0.3724, 0]], "relaxed_in": "r²SCAN", "starting_structure": "a calculated one from the Open Quantum Materials Database"}, "ground_state": {"method": "r²SCAN", "program": "dft", "energy_above_hull_meV_per_atom": 64}, "notes_on_the_results": {"notes": ["By their coarse meshes of k-points, the list's energies can be several meV off.", "The polarisation is averaged over about 0.1 eV, and is negative since it favours the minority spin.", "The magnetic order is undecided, since the lowest states are too close to rank with confidence. One of them has opposed spins and no net moment, and the values are for another.", "This is the lowest state found from nine collinear starts. The list's distances and energies, per Rh, are from rougher runs with fewer k-points, on the structure relaxed from parallel spins. With the two compared states relaxed and with the full k-points, the best other state lies 1.3 meV per Rh higher. The list leaves out further states, from +4.8 up.", "Its states at the Fermi level have no value with spin–orbit coupling, since the ground state and the further runs with it and without it don't all have the same net moment, which may or may not be the coupling's doing."]}}